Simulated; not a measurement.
{"formula": "RbCoScS3", "space_group": "P2_1/m", "property": "effective masses", "method": {"name": "r²SCAN without spin–orbit coupling or phonons, as the bare bands' conductivity masses, averaged over each edge's carriers at 300 K", "program": "The DFT code and BoltzTraP2 26.3.1"}, "notes": ["A carrier's mass is the harmonic mean over directions.", "The distance to the next band is the least at one k-point, among the states within 0.1 eV of the edge.", "The moments are held in their order, which a real crystal may have lost at 300 K. Another order, even of nearly the same energy, can halve or double a heavy mass.", "Values are capped at 50 mₑ. A heavier mass is only rough, and the interpolation's noise can make it far too light.", "The remaining notes are on the crystal's structure and ground state.", "r²SCAN's large moments can open a gap in a chalcogenide or pnictide of Fe, Co or Ni that is really a metal, as FeSe is, though a real gap may also be over twice as wide.", "r²SCAN can choose the wrong magnetic order, or give one to a crystal that really has none."], "caution": "Some of these results are doubtful; see the notes after them.", "structure": {"cell": {"a": 8.808, "b": 3.807, "c": 9.389, "beta": 111.86}, "sites": [["Rb", "2e", 0.2164, 0.25, 0.2405], ["Co", "2e", 0.0813, 0.25, 0.609], ["Sc", "2e", 0.6677, 0.25, 0.134], ["S", "2e", 0.1288, 0.25, 0.8612], ["S", "2e", 0.5231, 0.25, 0.8466], ["S", "2e", 0.8104, 0.25, 0.4555]], "relaxed_in": "r²SCAN", "starting_structure": "a calculated one from the Open Quantum Materials Database"}, "values": {"electron_mass_mₑ": 3.4, "electron_masses_by_direction_mₑ": {"along b": 1.4, "at 12° from the normal to the ab plane": 10, "at 12° from a": 34}, "electron_density_of_states_mass_mₑ": 5.5, "effective_density_of_conduction_states_at_300_K_per_cm3": 3.2e+20, "distance_to_the_next_conduction_band_of_its_spin_eV": 0.0, "hole_mass_mₑ": 1.1, "hole_masses_by_direction_mₑ": {"along b": 0.5, "along [101]": 1.6, "at 4° from [10−1]": "over 50"}, "hole_density_of_states_mass_mₑ": 2.2, "effective_density_of_valence_states_at_300_K_per_cm3": 8e+19, "distance_to_the_next_valence_band_of_its_spin_eV": 0.0}, "ground_state": {"method": "r²SCAN", "program": "dft", "energy_above_hull_meV_per_atom": 5, "magnetic_order": "antiferromagnetic"}, "notes_on_the_results": {"notes": ["Holes: 0.50 mₑ along b, 1.60 along [101] and 64 at 4° from [10−1], with a harmonic mean of 1.13. Their density-of-states mass, with all bands and valleys, is 2.17 mₑ. At the edge's own wavevector, the next band of its spin lies 0.16 eV lower. Among the states within 0.1 eV of the edge, that vertical distance falls to zero.", "The gap of these bands, 0.79 eV, is well under HSE06's, 2.23, but HSE06 can overstate the gaps of such compounds, so either may be the nearer.", "The magnetic cell is twice as large as the crystal's primitive cell. That folds the bands, so the next band can be the same one, brought from another wavevector."], "on_the_method": {"known_error": "We have no test on magnets or on bands as narrow as its electrons', whose masses depend strongly on the functional, and whose real carriers often hop as small polarons."}}, "run_times": {"this_property": ["r²SCAN single point with band energies, 7 runs (24 atoms, 72 k-points, spin-polarised): from 21 s (bands at 1 k-point) to 3.2 min (bands at 320 k-points) on 16 vCPUs (Intel Xeon), summing to 12 min.", "BoltzTraP2, band interpolation and Boltzmann transport (24 atoms, 22 bands, 575 irreducible k-points): 29 s on 4 vCPUs (Intel Xeon).", "Together these used 3.1 vCPU-hours."]}}